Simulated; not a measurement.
{"material": "Mo₀.₂₅W₀.₇₅Te₂ on HfSSe", "family": "stacked monolayers of transition-metal dichalcogenides", "design": {"first": "HfSSe", "second": "Mo0.25W0.75Te2"}, "what": "The band offsets of one monolayer on another. The barrier for an electron is the second sheet's conduction edge less the first's, and for a hole the first's valence edge less the second's. Where a sheet's two faces are of different elements, the one named last faces the other sheet. A polar sheet's free structure may be given either way up. No sheet's stability was tested. Structures are Cartesian, in Å.", "method": "Each free sheet is relaxed in r²SCAN+rVV10 within its structure type, after a rough relaxation in PBEsol. Its band edges against the vacuum are HSE06's, with r²SCAN's shift by spin–orbit coupling. A slightly strained common cell, relaxed in r²SCAN+rVV10, adds the dipole that joining makes. It stands for a twisted or incommensurate stack, on which the spacing and binding depend. The sheets' mixing of states and screening of each other are left out, as are excitons, and an alloy is one ordered cell. All is in VASP, without spin polarisation.", "check_against_measurements": {"summary": "Five measured barriers for electrons, all between dichalcogenides of Mo, W or Pt, were missed by 0.07 eV on average, and the difference between two that share a sheet by 0.13 eV, against 0.29 for predicting no change. Three are differences of excitons' energies that neglect their binding, so are probably too small (Baranowski 2017, Catanzaro 2023, Zhao 2024), one is converted from a valence offset (Li 2021, with Goryca 2019's gaps), and the only one from tunnelling spectra was missed by 0.26 eV (Zhang 2025). No polar sheet, no sheet of Zr, Hf or Pd, and no gap or binding energy was checked.", "properties": {"barrier for electrons": {"bar": "missed, with only five measured junctions and four independent changes, where it asks for six of each (their error in a change was 0.13 eV, against 0.29 for predicting none)", "least_change_taken_as_resolved": "0.3 eV"}}, "failed": {"barrier for holes": "an error in a change of 1.12 eV, against a bar of 0.35 and 1.07 for predicting no change, mostly through three doubtful measurements among nine"}}, "warnings": ["The telluride alloy is in its prismatic form. Grown crystals with over about 8% of W are distorted semimetals instead (Rhodes et al., arXiv:1610.02480)."], "caution": "Some of these results are doubtful; see the notes after them.", "first": {"name": "HfSSe", "formula": "HfSeS", "structure_type": "octahedra, like CdI₂", "edges_against_the_facing_vacuum_eV": {"r2SCAN": {"valence": -6.143, "conduction": -4.984}, "HSE06": {"valence": -6.394, "conduction": -4.838}, "HSE06_with_spin_orbit_shift": {"valence": -6.246, "conduction": -4.835}}, "edges_in_this_cell's_zone": ["Γ", "M"], "gap_eV": 1.411, "least_direct_gap_eV": 2.289, "vacuum_rise_from_far_to_facing_side_eV": 0.069, "before_relaxing": {"symbols": ["S", "Hf", "Se"], "cell": [[3.6465, 0.0, 0.0], [-1.82325, 3.157962, 0.0], [0.0, 0.0, 17.129279]], "positions": [[-0.0, 2.105308, 7.0], [0.0, 0.0, 8.438812], [1.82325, 1.052654, 10.129279]]}, "relaxed": {"symbols": ["S", "Hf", "Se"], "cell": [[3.689182, 0.0, 0.0], [-1.844591, 3.194925, 0.0], [0.0, 0.0, 16.992775]], "positions": [[-0.0, 2.12995, 7.0], [-0.0, 0.0, 8.385896], [1.844591, 1.064975, 9.992775]]}}, "second": {"name": "Mo0.25W0.75Te2", "formula": "MoW3Te8", "structure_type": "trigonal prisms, with the metals ordered in a 2×2 cell", "edges_against_the_facing_vacuum_eV": {"r2SCAN": {"valence": -4.885, "conduction": -3.723}, "HSE06": {"valence": -5.062, "conduction": -3.582}, "HSE06_with_spin_orbit_shift": {"valence": -4.825, "conduction": -3.601}}, "edges_in_this_cell's_zone": ["K", "K"], "gap_eV": 1.223, "least_direct_gap_eV": 1.223, "vacuum_rise_from_far_to_facing_side_eV": -0.0, "before_relaxing": {"symbols": ["Te", "Mo", "Te", "Te", "W", "Te", "Te", "W", "Te", "Te", "W", "Te"], "cell": [[7.1788, 0.0, 0.0], [-3.5894, 6.217023, 0.0], [0.0, 0.0, 17.58497]], "positions": [[0.0, 2.072341, 7.0], [0.0, 0.0, 8.792485], [0.0, 2.072341, 10.58497], [-1.7947, 5.180853, 7.0], [-1.7947, 3.108512, 8.792485], [-1.7947, 5.180853, 10.58497], [3.5894, 2.072341, 7.0], [3.5894, 0.0, 8.792485], [3.5894, 2.072341, 10.58497], [1.7947, 5.180853, 7.0], [1.7947, 3.108512, 8.792485], [1.7947, 5.180853, 10.58497]]}, "relaxed": {"symbols": ["Te", "Mo", "Te", "Te", "W", "Te", "Te", "W", "Te", "Te", "W", "Te"], "cell": [[7.085691, 0.0, 0.0], [-3.542846, 6.136389, 0.0], [0.0, 0.0, 17.596653]], "positions": [[-0.0, 2.044153, 7.0], [-0.0, 0.0, 8.798326], [-0.0, 2.044153, 10.596653], [-1.772557, 5.114312, 7.0], [-1.767593, 3.070406, 8.798326], [-1.772557, 5.114312, 10.596653], [3.542846, 2.045463, 7.002985], [-0.0, 6.131966, 8.798326], [3.542846, 2.045463, 10.593668], [1.772557, 5.114312, 7.0], [1.767593, 3.070406, 8.798326], [1.772557, 5.114312, 10.596653]]}}, "alignment": "type II or III, which this method doesn't settle. In the free sheets the conduction edge of HfSSe is 0.01 eV below the valence edge of Mo₀.₂₅W₀.₇₅Te₂, and with the dipole it is 0.14 eV above", "barriers_from_first_into_second_eV": {"electron": 1.083, "hole": -1.271}, "stack": {"principal_strains": [[0.0082, 0.0082], [-0.008, -0.008]], "spacing_A": 3.666, "rigid_binding_meV_per_A2": 15.77, "rise_of_second_sheet_by_the_dipole_eV": -0.15, "before_relaxing": {"symbols": ["S", "Hf", "Se", "S", "Hf", "Se", "S", "Hf", "Se", "S", "Hf", "Se", "S", "Hf", "Se", "S", "Hf", "Se", "S", "Hf", "Se", "S", "Hf", "Se", "S", "Hf", "Se", "S", "Hf", "Se", "S", "Hf", "Se", "S", "Hf", "Se", "S", "Hf", "Se", "S", "Hf", "Se", "S", "Hf", "Se", "S", "Hf", "Se", "S", "Hf", "Se", "S", "Hf", "Se", "S", "Hf", "Se", "S", "Hf", "Se", "S", "Hf", "Se", "S", "Hf", "Se", "S", "Hf", "Se", "S", "Hf", "Se", "S", "Hf", "Se", "Te", "Mo", "Te", "Te", "W", "Te", "Te", "W", "Te", "Te", "W", "Te", "Te", "Mo", "Te", "Te", "W", "Te", "Te", "W", "Te", "Te", "W", "Te", "Te", "Mo", "Te", "Te", "W", "Te", "Te", "W", "Te", "Te", "W", "Te", "Te", "Mo", "Te", "Te", "W", "Te", "Te", "W", "Te", "Te", "W", "Te", "Te", "Mo", "Te", "Te", "W", "Te", "Te", "W", "Te", "Te", "W", "Te", "Te", "Mo", "Te", "Te", "W", "Te", "Te", "W", "Te", "Te", "W", "Te", "Te", "Mo", "Te", "Te", "W", "Te", "Te", "W", "Te", "Te", "W", "Te"], "cell": [[18.597053, 0.0, 0.0], [-9.298526, 16.105519, 0.0], [0.0, 0.0, 24.018428]], "positions": [[0.0, 2.147403, 7.0], [0.0, 0.0, 8.385896], [1.859705, 1.073701, 9.992775], [-1.859705, 5.368506, 7.0], [-1.859705, 3.221104, 8.385896], [0.0, 4.294805, 9.992775], [-3.71941, 8.58961, 7.0], [-3.71941, 6.442208, 8.385896], [-1.859705, 7.515909, 9.992775], [-5.579115, 11.810714, 7.0], [-5.579115, 9.663311, 8.385896], [-3.71941, 10.737013, 9.992775], [-7.43882, 15.031818, 7.0], [-7.438821, 12.884415, 8.385896], [-5.579115, 13.958117, 9.992775], [3.719411, 2.147403, 7.0], [3.719411, 0.0, 8.385896], [5.579116, 1.073701, 9.992775], [1.859706, 5.368506, 7.0], [1.859705, 3.221104, 8.385896], [3.719411, 4.294805, 9.992775], [0.0, 8.58961, 7.0], [0.0, 6.442208, 8.385896], [1.859706, 7.515909, 9.992775], [-1.859705, 11.810714, 7.0], [-1.859705, 9.663311, 8.385896], [1e-06, 10.737013, 9.992775], [-3.71941, 15.031818, 7.0], [-3.71941, 12.884415, 8.385896], [-1.859705, 13.958117, 9.992775], [7.438821, 2.147403, 7.0], [7.438821, 0.0, 8.385896], [9.298527, 1.073701, 9.992775], [5.579116, 5.368506, 7.0], [5.579116, 3.221104, 8.385896], [7.438821, 4.294805, 9.992775], [3.719411, 8.58961, 7.0], [3.719411, 6.442208, 8.385896], [5.579116, 7.515909, 9.992775], [1.859706, 11.810714, 7.0], [1.859706, 9.663311, 8.385896], [3.719411, 10.737013, 9.992775], [1e-06, 15.031818, 7.0], [1e-06, 12.884415, 8.385896], [1.859706, 13.958117, 9.992775], [11.158232, 2.147403, 7.0], [11.158232, 0.0, 8.385896], [13.017937, 1.073701, 9.992775], [9.298527, 5.368506, 7.0], [9.298527, 3.221104, 8.385896], [11.158232, 4.294805, 9.992775], [7.438822, 8.58961, 7.0], [7.438822, 6.442208, 8.385896], [9.298527, 7.515909, 9.992775], [5.579117, 11.810714, 7.0], [5.579116, 9.663311, 8.385896], [7.438822, 10.737013, 9.992775], [3.719411, 15.031818, 7.0], [3.719411, 12.884415, 8.385896], [5.579117, 13.958117, 9.992775], [14.877643, 2.147403, 7.0], [14.877642, 0.0, 8.385896], [16.737348, 1.073701, 9.992775], [13.017937, 5.368506, 7.0], [13.017937, 3.221104, 8.385896], [14.877643, 4.294805, 9.992775], [11.158232, 8.58961, 7.0], [11.158232, 6.442208, 8.385896], [13.017938, 7.515909, 9.992775], [9.298527, 11.810714, 7.0], [9.298527, 9.663311, 8.385896], [11.158232, 10.737013, 9.992775], [7.438822, 15.031818, 7.0], [7.438822, 12.884415, 8.385896], [9.298527, 13.958117, 9.992775], [10.273983, 2.087569, 17.018428], [12.265249, 2.470788, 15.220102], [10.273983, 2.087569, 13.421775], [-1.682966, 15.890827, 17.018428], [9.605654, 0.173316, 15.220102], [-1.682966, 15.890827, 13.421775], [9.608527, 5.538507, 17.015443], [6.291933, 1.321224, 15.220102], [9.608527, 5.538507, 13.42476], [6.950955, 3.238701, 17.018428], [8.94291, 3.617038, 15.220102], [6.950955, 3.238701, 13.421775], [8.945623, 8.989935, 17.018428], [10.936888, 9.373154, 15.220102], [8.945623, 8.989935, 13.421775], [6.2872, 6.687673, 17.018428], [8.277294, 7.075682, 15.220102], [6.2872, 6.687673, 13.421775], [8.280166, 12.440872, 17.015443], [4.963572, 8.223589, 15.220102], [8.280166, 12.440872, 13.42476], [5.622594, 10.141066, 17.018428], [7.614549, 10.519403, 15.220102], [5.622594, 10.141066, 13.421775], [3.632179, 4.388358, 17.018428], [5.623444, 4.771577, 15.220102], [3.632179, 4.388358, 13.421775], [0.973756, 2.086097, 17.018428], [2.96385, 2.474105, 15.220102], [0.973756, 2.086097, 13.421775], [2.966722, 7.839295, 17.015443], [-0.349872, 3.622012, 15.220102], [2.966722, 7.839295, 13.42476], [0.30915, 5.539489, 17.018428], [2.301105, 5.917826, 15.220102], [0.30915, 5.539489, 13.421775], [7.617262, 15.8923, 17.018428], [0.31, 0.17, 15.220102], [7.617262, 15.8923, 13.421775], [4.958839, 13.590039, 17.018428], [6.948933, 13.978047, 15.220102], [4.958839, 13.590039, 13.421775], [16.250331, 3.237719, 17.015443], [3.635212, 15.125955, 15.220102], [16.250331, 3.237719, 13.42476], [13.592759, 0.937912, 17.018428], [15.584714, 1.316249, 15.220102], [13.592759, 0.937912, 13.421775], [2.303818, 11.290723, 17.018428], [4.295083, 11.673942, 15.220102], [2.303818, 11.290723, 13.421775], [-0.354605, 8.988462, 17.018428], [1.635489, 9.37647, 15.220102], [-0.354605, 8.988462, 13.421775], [1.638362, 14.741661, 17.015443], [-1.678232, 10.524378, 15.220102], [1.638362, 14.741661, 13.42476], [-1.019211, 12.441854, 17.018428], [0.972745, 12.820191, 15.220102], [-1.019211, 12.441854, 13.421775], [-3.009626, 6.689146, 17.018428], [-1.018361, 7.072365, 15.220102], [-3.009626, 6.689146, 13.421775], [12.929004, 4.386885, 17.018428], [14.919098, 4.774893, 15.220102], [12.929004, 4.386885, 13.421775], [-3.675082, 10.140084, 17.015443], [11.605377, 5.922801, 15.220102], [-3.675082, 10.140084, 13.42476], [12.264399, 7.840277, 17.018428], [14.256354, 8.218615, 15.220102], [12.264399, 7.840277, 13.421775], [-4.337986, 13.591512, 17.018428], [-2.346721, 13.974731, 15.220102], [-4.337986, 13.591512, 13.421775], [11.600644, 11.28925, 17.018428], [-5.006315, 11.677259, 15.220102], [11.600644, 11.28925, 13.421775], [4.295083, 0.93693, 17.015443], [10.277016, 12.825166, 15.220102], [4.295083, 0.93693, 13.42476], [-7.661015, 14.742643, 17.018428], [-5.66906, 15.12098, 15.220102], [-7.661015, 14.742643, 13.421775]]}, "relaxed": {"symbols": ["S", "Hf", "Se", "S", "Hf", "Se", "S", "Hf", "Se", "S", "Hf", "Se", "S", "Hf", "Se", "S", "Hf", "Se", "S", "Hf", "Se", "S", "Hf", "Se", "S", "Hf", "Se", "S", "Hf", "Se", "S", "Hf", "Se", "S", "Hf", "Se", "S", "Hf", "Se", "S", "Hf", "Se", "S", "Hf", "Se", "S", "Hf", "Se", "S", "Hf", "Se", "S", "Hf", "Se", "S", "Hf", "Se", "S", "Hf", "Se", "S", "Hf", "Se", "S", "Hf", "Se", "S", "Hf", "Se", "S", "Hf", "Se", "S", "Hf", "Se", "Te", "Mo", "Te", "Te", "W", "Te", "Te", "W", "Te", "Te", "W", "Te", "Te", "Mo", "Te", "Te", "W", "Te", "Te", "W", "Te", "Te", "W", "Te", "Te", "Mo", "Te", "Te", "W", "Te", "Te", "W", "Te", "Te", "W", "Te", "Te", "Mo", "Te", "Te", "W", "Te", "Te", "W", "Te", "Te", "W", "Te", "Te", "Mo", "Te", "Te", "W", "Te", "Te", "W", "Te", "Te", "W", "Te", "Te", "Mo", "Te", "Te", "W", "Te", "Te", "W", "Te", "Te", "W", "Te", "Te", "Mo", "Te", "Te", "W", "Te", "Te", "W", "Te", "Te", "W", "Te"], "cell": [[18.597053, 0.0, 0.0], [-9.298526, 16.105519, 0.0], [0.0, 0.0, 24.257939]], "positions": [[0.000466, 2.146407, 7.001246], [3.5e-05, -0.000215, 8.375731], [1.861535, 1.071378, 9.972757], [-1.859332, 5.368425, 7.001895], [-1.859538, 3.220746, 8.373112], [-0.000894, 4.291236, 9.972329], [-3.718561, 8.589665, 7.001593], [-3.720017, 6.442037, 8.373596], [-1.85687, 7.517162, 9.973264], [-5.57968, 11.812069, 7.001723], [-5.579445, 9.663453, 8.374844], [-3.719628, 10.741228, 9.964647], [-7.439925, 15.031907, 7.000942], [11.15838, 12.884893, 8.374979], [-5.5823, 13.95922, 9.972182], [3.72124, 2.146953, 7.000069], [3.718633, 0.000147, 8.374379], [5.582608, 1.074618, 9.972761], [1.857831, 5.368332, 7.001717], [1.85957, 3.221345, 8.374564], [3.720322, 4.29411, 9.961215], [-0.000346, 8.591392, 7.000511], [0.000239, 6.442875, 8.373976], [1.855416, 7.514805, 9.971048], [-1.857591, 11.811099, 7.000822], [-1.859562, 9.662873, 8.375046], [0.000554, 10.737666, 9.97392], [-3.719833, 15.031268, 7.001856], [-3.718991, 12.883999, 8.373729], [-1.861184, 13.958173, 9.975246], [7.438751, 2.147643, 7.001257], [7.438703, 0.000239, 8.372986], [9.296989, 1.071246, 9.973398], [5.579667, 5.369304, 7.001398], [5.578725, 3.220938, 8.374468], [7.440389, 4.298096, 9.970635], [3.718622, 8.5898, 7.001363], [3.719847, 6.442075, 8.374774], [5.575961, 7.519514, 9.970501], [1.858944, 11.809046, 7.000575], [1.859566, 9.663496, 8.3755], [3.720887, 10.736785, 9.973875], [-0.00051, 15.031587, 7.001608], [2.8e-05, 12.884292, 8.374445], [1.861075, 13.953691, 9.967066], [11.156883, 2.147682, 7.000918], [11.158614, 0.000796, 8.37454], [13.014193, 1.074888, 9.964606], [9.299062, 5.368711, 7.00016], [9.298721, 3.221431, 8.375304], [11.157306, 4.294372, 9.974774], [7.439119, 8.59015, 7.001435], [7.43922, 6.44155, 8.374492], [9.298801, 7.514195, 9.973455], [5.579285, 11.810653, 7.001837], [5.578983, 9.663211, 8.373232], [7.439506, 10.73617, 9.975901], [3.719767, 15.031113, 7.001935], [3.718644, 12.88444, 8.374514], [5.582849, 13.960364, 9.965747], [14.876406, 2.148999, 7.000154], [14.877945, -0.000338, 8.374612], [16.736906, 1.076565, 9.97228], [13.018114, 5.367362, 7.001145], [13.017939, 3.221101, 8.374513], [14.876851, 4.295935, 9.975388], [11.158112, 8.588842, 7.001323], [11.157708, 6.442259, 8.375307], [13.022382, 7.514467, 9.967297], [9.297515, 11.80946, 7.0], [9.298702, 9.663747, 8.373518], [11.155586, 10.733622, 9.966045], [7.44034, 15.033089, 7.001175], [7.438832, 12.884526, 8.374027], [9.298117, 13.95874, 9.974998], [10.275492, 2.088045, 17.25723], [12.265927, 2.471538, 15.44756], [10.27739, 2.089233, 13.634912], [-1.683126, 15.889678, 17.257556], [9.603965, 0.175059, 15.448018], [-1.683884, 15.890393, 13.632186], [9.608805, 5.538389, 17.253655], [6.291489, 1.319582, 15.447749], [9.607443, 5.538609, 13.635747], [6.950512, 3.239534, 17.257378], [8.942574, 3.616375, 15.446272], [6.948188, 3.235082, 13.637126], [8.947047, 8.990246, 17.257398], [10.93578, 9.374477, 15.448728], [8.945687, 8.993345, 13.63419], [6.287207, 6.68646, 17.257629], [8.277479, 7.076345, 15.447141], [6.289627, 6.684021, 13.637845], [8.280485, 12.440861, 17.253939], [4.965401, 8.223266, 15.447864], [8.27931, 12.439963, 13.636678], [5.622016, 10.142002, 17.257361], [7.613775, 10.519059, 15.44722], [5.622276, 10.140919, 13.632607], [3.633641, 4.388658, 17.257939], [5.624263, 4.770929, 15.449105], [3.632577, 4.38948, 13.646542], [0.97347, 2.084877, 17.257419], [2.962096, 2.473731, 15.448725], [0.970569, 2.088394, 13.635329], [2.967021, 7.839418, 17.254069], [-0.349969, 3.622973, 15.447602], [2.971297, 7.840602, 13.640589], [0.308561, 5.540561, 17.257456], [2.300456, 5.918625, 15.448783], [0.308613, 5.543659, 13.636124], [7.618882, 15.892473, 17.257287], [0.310086, 0.170096, 15.445995], [7.618235, 15.888847, 13.63572], [4.958649, 13.588747, 17.257867], [6.948128, 13.977222, 15.447864], [4.954809, 13.586454, 13.642075], [16.250657, 3.237664, 17.254085], [3.635217, 15.125612, 15.449831], [16.251812, 3.237688, 13.636355], [13.592304, 0.938942, 17.257795], [15.58636, 1.315691, 15.44811], [13.59602, 0.938063, 13.643535], [2.305126, 11.29097, 17.257156], [4.294241, 11.672537, 15.447656], [2.302794, 11.292524, 13.633999], [-0.354663, 8.98733, 17.257176], [1.634835, 9.376823, 15.446357], [-0.354881, 8.985708, 13.632686], [1.638505, 14.741654, 17.254385], [-1.676945, 10.523656, 15.447297], [1.636638, 14.746338, 13.644413], [-1.019691, 12.442702, 17.257238], [0.971883, 12.82003, 15.447145], [-1.020206, 12.442646, 13.633371], [-3.008143, 6.689364, 17.257483], [-1.019204, 7.072584, 15.446985], [-3.011206, 6.686912, 13.634724], [12.928789, 4.385781, 17.257327], [14.918654, 4.774366, 15.447478], [12.930377, 4.386351, 13.633135], [-3.674682, 10.139947, 17.254484], [11.605131, 5.921877, 15.44676], [-3.675034, 10.136284, 13.646691], [12.263673, 7.841141, 17.257585], [-4.341759, 8.216368, 15.448854], [12.259585, 7.843203, 13.641137], [-4.336441, 13.591882, 17.257467], [-2.34575, 13.975104, 15.447349], [-4.332543, 13.590963, 13.63595], [11.600485, 11.28826, 17.257843], [-5.005653, 11.677949, 15.449361], [11.602957, 11.29139, 13.642142], [4.295231, 0.93678, 17.254109], [10.276834, 12.82589, 15.447186], [4.292135, 0.936558, 13.639364], [-7.661565, 14.743654, 17.25699], [-5.669042, 15.119804, 15.446754], [-7.660176, 14.744167, 13.632511]]}}, "notes_on_the_results": {"warnings": ["Whatever its alignment is said to be, the junction has next to no gap, by HSE06's or r²SCAN's edges or at the k-points of the strained stack. Electrons can then cross between the sheets, which the stack's coarse k-mesh counts badly, so the dipole, the barriers and the type of alignment are unreliable."]}, "run_times": ["r²SCAN+rVV10 relaxation of a free sheet in VASP, on 9×9 k-points (3 atoms): 1,118 s on 16 vCPUs (AMD EPYC).", "r²SCAN and HSE06 bands of a free sheet in VASP, on 12×12 k-points (3 atoms): 145 s on 16 vCPUs (Intel Xeon).", "r²SCAN bands of a free sheet with spin–orbit coupling in VASP, on 24×24 k-points (3 atoms): 318 s on 16 vCPUs (Intel Xeon).", "r²SCAN+rVV10 relaxation of a free sheet in VASP, on 5×5 k-points (12 atoms): 1,601 s on 16 vCPUs (AMD EPYC).", "r²SCAN and HSE06 bands of a free sheet in VASP, on 6×6 k-points (12 atoms): 385 s on 60 vCPUs (Intel Xeon).", "r²SCAN bands of a free sheet with spin–orbit coupling in VASP, on 6×6 k-points (12 atoms): 180 s on 60 vCPUs (Intel Xeon).", "r²SCAN+rVV10 search for the stack's spacing in VASP, on 2×2 k-points (159 atoms): 10,660 s on 60 vCPUs (AMD EPYC).", "r²SCAN+rVV10 relaxation of the stack in VASP, on 2×2 k-points (159 atoms): 8,446 s on 60 vCPUs (AMD EPYC).", "r²SCAN+rVV10 energy and dipole of the stack in VASP, on 2×2 k-points (159 atoms): 6,574 s on 60 vCPUs (AMD EPYC).", "r²SCAN+rVV10 energy and dipole of the stack's lower sheet in VASP, on 2×2 k-points (75 atoms): 4,569 s on 60 vCPUs (AMD EPYC).", "r²SCAN+rVV10 energy and dipole of the stack's upper sheet in VASP, on 2×2 k-points (84 atoms): 3,058 s on 60 vCPUs (AMD EPYC)."]}